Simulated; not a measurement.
{"formula": "Rb3Sc(AsO4)2", "space_group": "P-3m1", "property": "effective masses", "method": {"name": "r²SCAN without spin–orbit coupling or phonons, as the bare bands' conductivity masses, averaged over each edge's carriers at 300 K", "program": "The DFT code and BoltzTraP2 26.3.1", "known_error": "We have no test on bands as narrow as its holes', whose masses depend strongly on the functional, and whose real carriers often hop as small polarons, while in our tests the electrons' masses of 12 semiconductors were 8% off HSE06's."}, "notes": ["A carrier's mass is the harmonic mean over directions.", "The distance to the next band is the least at one k-point, among the states within 0.1 eV of the edge.", "The remaining notes are on the crystal's structure and ground state.", "The gap in r²SCAN is typically 20 to 30% too narrow, by our tests."], "values": {"electron_mass_mₑ": 0.67, "electron_masses_by_direction_mₑ": {"in the ab plane": 0.54, "along c": 1.2}, "electron_density_of_states_mass_mₑ": 0.66, "effective_density_of_conduction_states_at_300_K_per_cm3": 1.3e+19, "conduction_bottom_at": "Γ", "distance_to_the_next_conduction_band_eV": 0.52, "hole_mass_mₑ": 4.9, "hole_masses_by_direction_mₑ": {"in the ab plane": 6.8, "along c": 3.1}, "hole_density_of_states_mass_mₑ": 10, "effective_density_of_valence_states_at_300_K_per_cm3": 8.3e+20, "valence_top_at": "K", "distance_to_the_next_valence_band_eV": 0.0}, "structure": {"cell": {"a": 5.751, "c": 7.98}, "sites": [["Rb", "1a", 0, 0, 0], ["Rb", "2d", "1/3", "2/3", 0.2704], ["Sc", "1b", 0, 0, 0.5], ["As", "2d", "1/3", "2/3", 0.7246], ["O", "2d", "1/3", "2/3", 0.9319], ["O", "6i", 0.1728, 0.8272, 0.6518]], "relaxed_in": "r²SCAN", "starting_structure": "a calculated one from the Alexandria database"}, "ground_state": {"method": "r²SCAN", "program": "dft", "energy_above_hull_meV_per_atom": 0, "magnetic_order": "none"}, "run_times": {"this_property": ["r²SCAN single point with band energies, 2 runs (14 atoms, 48 k-points): 8 s (bands at 1 k-point) and 18 s (bands at 38 k-points) on 4 vCPUs (Intel Xeon).", "r²SCAN single point with band energies, 4 runs (14 atoms, 48 k-points): from 4 s (bands at 204 k-points) to 9 s (bands at 229 k-points) on 16 vCPUs, summing to 25 s.", "BoltzTraP2, band interpolation and Boltzmann transport (14 atoms, 6 bands, 435 irreducible k-points): 5 s on 4 vCPUs (Intel Xeon).", "Together these used 8.7 vCPU-minutes."]}}